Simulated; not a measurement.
{"formula": "MnMoO4", "space_group": "P2/c", "property": "the electronic and static permittivities, Born charges and optical vibrations at Γ", "method": {"name": "the dielectric response, starting from the crystal as relaxed in RPBE", "program": "our DFT code", "run_in": "RPBE", "as_run": ["Our DFT code calculated the response to a field and the vibrations at Γ by perturbation theory in RPBE, for the relaxed crystal, in its magnetic order."], "by_quantity": ["birefringence: RPBE, of the electrons alone, at long wavelengths; in size", "refractive index: RPBE, of the electrons alone, at long wavelengths"], "in_general": "Perturbation theory gives the electronic permittivity and, except in most magnets, the Born charges. Where it can't take the ground state's functional, another stands in. Harmonic vibrations give the ions' part. Against measurements, r²SCAN's electronic permittivity was typically 5% off (HSE06's 2%), at worst 31% high or 66% low, and the top frequency 3%. Across 120 crystals, r²SCAN's static permittivity was typically 4% off below 20, and 21% above. Our DFT code gives the electrons' response and force constants. A repeat uses VASP. Our own scripts take slopes where runs give only forces or Berry phases, impose symmetry and sum rules, find the modes, and apply Gonze and Lee's formulas.", "caveats": ["In our tests r²SCAN's ε∞ was 7% above measurement in GaAs, but 29% in Cu₂O, whose band edge has d states.", "This is the dense wolframite form. The usual form is in C2/m, and is calculated apart."]}, "notes": ["Our DFT code calculated the response to a field and the vibrations at Γ by perturbation theory in RPBE, for the relaxed crystal, in its magnetic order."], "caution": "Some of these results are doubtful; see the notes after them.", "structure": {"cell": {"a": 4.826, "b": 5.935, "c": 4.997, "beta": 90.89}, "sites": [["Mn", "2e", 0, 0.191, 0.25], ["Mo", "2f", 0.5, 0.6847, 0.25], ["O", "4g", 0.2473, 0.1303, 0.5958], ["O", "4g", 0.2853, 0.3936, 0.0544]], "relaxed_in": "RPBE", "starting_structure": "a calculated one from the Materials Project"}, "values": {"electronic_permittivity": 8.93, "static_permittivity": 24.0, "refractive_index": 2.989, "birefringence": 0.631, "lowest_optical_vibration_at_Γ_in_cm⁻¹": 74, "highest_vibration_at_Γ_without_the_longitudinal_shift_in_cm⁻¹": 749, "highest_vibration_at_Γ_with_the_longitudinal_shift_in_cm⁻¹": 769}, "notes_on_the_results": {"notes": ["Electronic permittivity ε∞, with the ions held: 6.90 along b, and from 9.29 to 10.61 in the plane of a and c, with a mean of 8.93. Well below the gap and above the vibrations, the mean gives a refractive index of 2.989, and the birefringence is 0.631. In RPBE, whose gaps are usually too narrow, the least direct gap is only 1.14 eV, so the index and the figures that follow from it may be too large. In our tests r²SCAN's ε∞ was 7% above measurement in GaAs, but 29% in Cu₂O, whose band edge has d states.", "Born charges in e, as means over directions: Mn +2.81 (principal values +2.41, +2.59 and +3.43), Mo +6.20 (principal values +5.22, +5.59 and +7.81), O1 −2.05 (principal values −4.00, −1.28 and −0.88), O2 −2.45 (principal values −4.18, −2.27 and −0.91).", "Static permittivity, with the ions free and the cell held: 17.3 along b, and from 24.6 to 30.2 in the plane of a and c, with a mean of 24.0. Of the 15.1 that the ions add to the mean, 3.14 comes from the vibration at 227 cm⁻¹ (kinetic energy 71% O and 24% Mo), 2.55 from that at 138 cm⁻¹ (54% O and 38% Mn) and 2.08 from that at 185 cm⁻¹ (65% Mn and 27% O). The polar vibrations' mean frequency, weighted by what each adds and taken over inverse squares, is 198 cm⁻¹.", "Optical vibrations at Γ, without the longitudinal shift, run from 74 to 749 cm⁻¹, and number 33. The lowest one's kinetic energy is 61% Mo, 24% Mn and 15% O, and the highest one's 90% O. With the field that a long polar wave brings, the highest frequency in any direction is 769 cm⁻¹, and that vibration's kinetic energy is 79% O and 21% Mo."], "on_the_method": {"caveats": ["In RPBE, whose gaps are usually too narrow, the least direct gap is only 1.14 eV, so the index and the figures that follow from it may be too large."]}}, "run_times": {"this_calculation": ["Our DFT code, RPBE DFPT Γ-point phonons, permittivity and Born charges with their ground state (24 atoms, 80 k-points, 320-point k-mesh for the field's response in a reduced basis, spin-polarised): 19 min on 16 vCPUs (AMD EPYC)."]}}